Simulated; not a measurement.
{"title": "an adsorbed ReF₅ taking F from the terrace, and leaving as ReF₆, on Re(0001) with 1 F on the cell's terrace", "sort": "a metal adatom's uptake of a ligand, and its desorption", "process": "chemical etching, by neutral molecules or atoms in a vacuum, with no ions, light or solvent", "equation": "*ReF₅ + *F → ReF₆(g)", "notation": "A star marks an atom or group that is bound to the metal, and (g) one molecule in the gas. The adatom is written with every ligand that touches it, whether or not that also touches the terrace.", "surface": "Re(0001), with one Re adatom as *ReF₅, and 1 further F on the terrace in each cell (1.0 per nm²). A learned potential relaxed 240 arrangements, and DFT 3 of the lowest that have just those ligands on the adatom, a further F near it and a whole terrace. The lowest that kept those ligands and the terrace in DFT began the search for paths. But the energies count from a form that r²SCAN+rVV10 puts about 0.27 eV lower. It came from a later check, which compared the minima that DFT had already met with any new ones that a learned potential proposed and DFT relaxed, with the further F at any distance. Another may be lower still.", "series": [{"series": "A metal's adatom takes a ligand from the terrace and desorbs (the element that it takes: F; the atoms of that element that it already has: 5; its other ligands, which are O atoms: 0; the atoms of that element on the cell's terrace: 1)", "what_changes": "the metal and its face", "here": "Re on Re(0001)"}, {"series": "A metal's adatom takes a ligand from the terrace and desorbs (the metal and its face: Re on Re(0001); the element that it takes: F; its other ligands, which are O atoms: 0; the atoms of that element on the cell's terrace: 1)", "what_changes": "the atoms of that element that it already has", "here": 5}, {"series": "A metal's adatom takes a ligand from the terrace and desorbs (the metal and its face: Re on Re(0001); the element that it takes: F; the atoms of that element that it already has: 5; its other ligands, which are O atoms: 0)", "what_changes": "the atoms of that element on the cell's terrace", "here": 1}], "method": {"slab": "The slab was cut from the bulk crystal, with 4 atomic layers. The lowest 2 are held at the bulk's places. For this record DFT relaxed all but the 32 held atoms of the slab's 71 (Re₆₅F₆), in a periodic cell of 11.01 by 11.01 Å at 120° (1.05 nm²) that is 22.5 Å high.", "dft": "Plane-wave PAW DFT, with a cutoff of 570 eV (around which the plane waves fade out), a 3×3 mesh of k-points centred on Γ, Gaussian smearing of 0.2 eV and a dipole correction. Each gas is one molecule in a box, at the same cutoff. Structures were converged on r²SCAN+rVV10's own forces, to 0.03 eV/Å unless a doubt says otherwise, by our optimiser, in which a learned potential only chooses the next point. Each energy is then a single point with a search for lower electronic states, magnetic ones included. The values in rev-vdW-DF2 and RPBE are such single points on r²SCAN+rVV10's structures, and not those methods' own minima or saddles. RPBE has no dispersion term, so can put a state that dispersion binds, as it does a large adsorbed molecule, far too high.", "search": "Paths were searched with the potential PET-MAD (PET-MAD-S 1.6, learned from r²SCAN without spin), with D3(BJ) added. From 2 choices of reacting atoms it relaxed 94 poses with the bonds half made, tried to climb from 1 of them to saddles, and drove the bonds from 10 other starts, and found 8 paths, repeats included. The choices were of these sorts: with F pulled along the terrace; with F pulled off the terrace. One of the lowest paths was then tried in DFT. Each saddle has a negative curvature in DFT, and was followed down on both sides. A lower path, or another reaction altogether, may exist. Beside those counts, a second search from 20 new starts, with another learned potential, offered DFT one further path. The path that is given came from it. A further search with the first potential set a terrace's F down all around the group, and pulled it in from 3 places where it came to rest. That gave no path, or none that looked clearly better, for DFT to follow. The path leaves out a move of over 1 Å on the terrace. So a learned potential tried 263 hops, turns and uptakes, in search of a whole route, with any minima that the terrace's symmetry or an exchange of like atoms relates taken as one. DFT sized 2 routes, by a few steps of relaxation at new minima, and across the proposed modes of new saddles.", "zero_point_terms": "They are harmonic, from the vibrations of 9 atoms at and around the reacting bonds, with all the others held.", "warnings": "The optimiser's points go through the program's interface for dynamics, which can warn of a trajectory's energy whenever the search jumps to an unrelated structure. A real change of electronic state at a given structure shows against its single point, and is then listed as a doubt."}, "known_errors": ["This sort of step hasn't been checked against measurements. In a related check of 14 measured bonds of H, O, Cl and I atoms to metals, r²SCAN+rVV10 overbound by a mean 12% (28% in the four with a halogen), where RPBE erred by 5%.", "In 25 such steps whose site and path were searched again, from other seeds and harder, the barrier moved by a mean 0.09 eV (16%). It fell by 0.1 to 0.2 eV in four, and rose by 0.1 to 0.5 eV in six. ", "Energies are electronic ones, extrapolated to no smearing, with no zero-point, thermal or entropy terms and no spin–orbit coupling. They hold for this slab and coverage, and the slab's size wasn't varied for this case.", "The adatom stands for one that a step edge, an ion or earlier etching has supplied, and the cost of making it isn't included. Real metals often etch through a thicker reacted layer, or as dimers and trimers, which weren't calculated."], "doubts": ["The leaving molecule has an open shell, for which semilocal DFT without spin–orbit coupling is less sure. That bears only on the energies to the gas."], "reacting_bonds": {"mechanism_searched": "The adatom binds one more F, which may also stay bound to the terrace. The path ends at the adsorbed ReF₆, if that has a minimum, and the desorption is then given only as an energy.", "bonds_to_form": ["Re65–F71"], "bonds_free_to_break_or_stay": ["Re63–F71", "Re62–F71"]}, "outcome": "One saddle was found on the path. The step's largest rise is from the surface before the step to the products apart. The barrier counts from before a move of 4.2 Å to the path's start, whose own saddle wasn't located. At the path's end the new ligand is on 1 terrace atom.", "values": [{"quantity": "barrier", "definition": "The energy of the saddle less that of the surface before the step. The path itself starts 0.28 eV above the latter, and no saddle between those two was converged.", "eV": {"r²SCAN+rVV10": 1.42, "rev-vdW-DF2": 1.16, "RPBE": 1.24}, "agreement": "The slab's 2 methods with dispersion span 0.26 eV, or 18% of r²SCAN+rVV10's value.", "zero_point_term_to_add_eV": {"r²SCAN+rVV10": 0.0}}, {"quantity": "reverse barrier", "definition": "The energy of the saddle less that of the path's end.", "eV": {"r²SCAN+rVV10": 0.05, "rev-vdW-DF2": 0.03, "RPBE": -0.02}, "agreement": "The slab's 2 methods with dispersion span 0.02 eV.", "zero_point_term_to_add_eV": {"r²SCAN+rVV10": -0.01}}, {"quantity": "largest rise", "definition": "Each method's own largest rise from one state to a later one, between the reactants and the products, among the states that it calculated. In r²SCAN+rVV10 it's from the surface before the step to the products apart.", "eV": {"r²SCAN+rVV10": 4.1, "rev-vdW-DF2": 3.21, "RPBE": 1.6}, "agreement": "The slab's 2 methods with dispersion span 0.89 eV, or 22% of r²SCAN+rVV10's value.", "zero_point_term_to_add_eV": {"r²SCAN+rVV10": 0.0}}, {"quantity": "reaction energy", "definition": "The energy of the products apart less that of the surface before the step. It's negative where the step releases energy. The surface after was relaxed from this path's end, and may not be in its lowest form.", "eV": {"r²SCAN+rVV10": 4.1, "rev-vdW-DF2": 3.21, "RPBE": 1.6}, "agreement": "The slab's 2 methods with dispersion agree on the sign, and span 0.89 eV, or 22% of r²SCAN+rVV10's value. RPBE, without dispersion, has the same sign as r²SCAN+rVV10.", "zero_point_term_to_add_eV": {"r²SCAN+rVV10": 0.0}}, {"quantity": "reaction energy before anything leaves", "definition": "The energy of the path's end less that of the surface before the step. The path's end may not be the adsorbed product's lowest form.", "eV": {"r²SCAN+rVV10": 1.37, "rev-vdW-DF2": 1.13, "RPBE": 1.26}, "agreement": "The slab's 2 methods with dispersion agree on the sign, and span 0.24 eV, or 18% of r²SCAN+rVV10's value. RPBE, without dispersion, has the same sign as r²SCAN+rVV10.", "zero_point_term_to_add_eV": {"r²SCAN+rVV10": 0.01}}, {"quantity": "desorption energy of what leaves", "definition": "The energy of the products apart less that of the path's end. It includes the surface's relaxation afterwards, and no barrier to it was searched for. The path's end may not be the adsorbed product's lowest form.", "eV": {"r²SCAN+rVV10": 2.72, "rev-vdW-DF2": 2.07, "RPBE": 0.34}, "agreement": "The slab's 2 methods with dispersion agree on the sign, and span 0.65 eV, or 24% of r²SCAN+rVV10's value. RPBE, without dispersion, has the same sign as r²SCAN+rVV10.", "zero_point_term_to_add_eV": {"r²SCAN+rVV10": -0.01}}], "rate_constants": {"about": "log₁₀ of rates in s⁻¹ over one saddle at one site, by harmonic transition-state theory. Each takes its method's energies, and r²SCAN+rVV10's quantum vibrations of the atoms that the zero-point terms cover, with those under 50 cm⁻¹ raised to that. The spread is that of the methods with dispersion. It isn't the whole error, since tunnelling, other paths, anharmonic motion and the other atoms' entropy are left out. None is given where a barrier is too low for the theory, or from a molecule that the method binds by under 3kT. They haven't been checked against measurements, and aren't rates of growth or etching.", "tables": [{"of": "From the surface before the step over the saddle. The products lie above this saddle, so the whole step can be far slower.", "rates": [{"celsius": 25, "log10_per_second": {"r²SCAN+rVV10": -11.6, "rev-vdW-DF2": -7.2, "RPBE": -8.5}, "spread_in_decades": 4.4}, {"celsius": 250, "log10_per_second": {"r²SCAN+rVV10": -1.2, "rev-vdW-DF2": 1.3, "RPBE": 0.5}, "spread_in_decades": 2.5}, {"celsius": 600, "log10_per_second": {"r²SCAN+rVV10": 4.3, "rev-vdW-DF2": 5.8, "RPBE": 5.3}, "spread_in_decades": 1.5}]}]}, "notes": ["A separate search found no form of the adsorbed product that lies more than 0.05 eV below the path's end in r²SCAN+rVV10."], "states": {"about": "All of these are r²SCAN+rVV10's, unless a key names another method. An atom's number is its place in the cell, and a bonded neighbour is any atom within about 1.3 times the sum of the covalent radii, which at a saddle can be a mere contact. Energies count from the surface before the step, with any arriving gas far away. An imaginary wavenumber is from DFT's curvature along a direction that the optimiser's model gave, so its size is a lower limit. Atoms' moments are Hirshfeld's. Where a molecule has no bound empty level, its LUMO is a state of its box. A d band's centre is taken from 10 eV below the Fermi level to 5 eV above. The dipole is the whole cell's, and is positive where its positive end is on top.", "in_order": [{"state": "the surface before the step", "is": "a minimum", "energy_eV": 0.0, "lengths_Å": {"Re65–F71": 5.61, "Re63–F71": 4.46, "Re62–F71": 2.21}, "bonded_neighbours_Å": {"Re62": "F71 2.21, 9 Re at 2.61 to 2.85", "Re63": "9 Re at 2.59 to 2.78", "Re65": "F66 1.90, F68 1.98, F67 1.98, F69 2.00, F70 2.00, Re59 2.55, Re54 2.55, Re55 3.06, Re58 3.12", "F71": "Re62 2.21, Re57 2.21, Re61 2.23"}, "bader_charges_e": {"Re62": 0.13, "Re63": 0.0, "Re65": 1.9, "F71": -0.69}, "moments_muB": {"cell": 1.14, "Re62": 0.0, "Re63": 0.0, "Re65": 0.87, "F71": 0.0}, "work_function_eV": 6.0, "d_band_centres_from_the_fermi_level_eV": {"Re62": -0.75, "Re63": -0.74, "Re65": -0.92}, "dipole_e_Å": -0.41}, {"state": "the path's start", "is": "a minimum", "energy_eV": 0.28, "lengths_Å": {"Re65–F71": 3.76, "Re63–F71": 1.89, "Re62–F71": 3.45}, "other_bonds_since_the_reactants": "Re57–F71 and Re61–F71 parted"}, {"state": "the saddle", "is": "a saddle", "energy_eV": 1.42, "lengths_Å": {"Re65–F71": 2.42, "Re63–F71": 2.05, "Re62–F71": 3.52}, "angles_deg": {"Re63–F71–Re65": 110, "Re62–F71–Re65": 109}, "imaginary_wavenumber_per_cm": 142, "bonded_neighbours_Å": {"Re62": "9 Re at 2.60 to 2.76", "Re63": "F71 2.05, 9 Re at 2.69 to 2.80", "Re65": "F66 1.91, F69 1.94, F68 1.94, F67 1.96, F70 2.08, F71 2.42, Re59 2.54, Re54 2.69, Re58 2.78", "F71": "Re63 2.05, Re65 2.42"}, "bader_charges_e": {"Re62": -0.03, "Re63": 0.28, "Re65": 2.02, "F71": -0.67}, "work_function_eV": 6.12, "dipole_e_Å": -0.48, "other_bonds_since_the_reactants": "Re57–F71 and Re61–F71 parted"}, {"state": "the path's end", "is": "a minimum", "energy_eV": 1.37, "lengths_Å": {"Re65–F71": 2.12, "Re63–F71": 2.21, "Re62–F71": 3.61}, "bonded_neighbours_Å": {"Re62": "9 Re at 2.61 to 2.76", "Re63": "F71 2.21, 9 Re at 2.65 to 2.80", "Re65": "F66 1.91, F68 1.95, F69 1.95, F67 1.97, F70 2.11, F71 2.12, Re59 2.53, Re58 2.76, Re54 2.76", "F71": "Re65 2.12, Re63 2.21"}, "bader_charges_e": {"Re62": -0.03, "Re63": 0.19, "Re65": 2.07, "F71": -0.66}, "work_function_eV": 6.11, "dipole_e_Å": -0.47, "other_bonds_since_the_reactants": "Re57–F71 and Re61–F71 parted"}, {"state": "the surface after the step", "is": "a minimum", "bonded_neighbours_Å": {"Re62": "9 Re at 2.63 to 2.75", "Re63": "9 Re at 2.62 to 2.75"}, "bader_charges_e": {"Re62": -0.08, "Re63": -0.08}, "work_function_eV": 5.12, "dipole_e_Å": 0.11}, {"state": "the leaving gas", "is": "a molecule of ReF₆", "lengths_Å": {"Re65–F71": 1.84}, "bonded_neighbours_Å": {"Re65": "F66 1.84, F71 1.84, F67 1.84, F68 1.84, F70 1.84, F69 1.84", "F71": "Re65 1.84"}, "bader_charges_e": {"Re65": 3.26, "F71": -0.54}, "moments_muB": {"molecule": 1.0, "Re65": 0.71}, "homo_lumo_gap_eV": {"r²SCAN+rVV10": 0.59}}]}, "structures": {"about": "Positions in Å of the reacting groups and the atoms that hold them, with the vacuum along +z. The minima and saddles are r²SCAN+rVV10's. The slab is periodic in its plane, so two bonded atoms may be printed a cell apart.", "the path's start": "Re54 2.64 3.06 12.65; Re55 1.37 5.56 12.73; Re58 5.46 3.19 12.67; Re59 4.18 5.72 12.64; Re62 8.23 3.17 12.58; Re63 6.92 5.57 12.84; Re65 3.36 4.42 14.68; F66 3.44 4.39 16.57; F67 4.24 6.20 14.79; F68 2.38 2.71 14.82; F69 5.08 3.41 14.82; F70 1.64 5.40 14.90; F71 6.95 5.56 14.73", "the saddle": "Re54 2.72 3.11 12.68; Re55 1.40 5.53 12.70; Re58 5.51 3.13 12.68; Re59 4.13 5.73 12.61; Re62 8.27 3.17 12.60; Re63 6.87 5.54 12.76; Re65 4.02 4.32 14.71; F66 4.02 4.53 16.61; F67 4.15 6.27 14.74; F68 2.82 2.81 14.91; F69 5.36 2.93 14.91; F70 2.09 5.10 14.77; F71 6.28 5.18 14.69", "the path's end": "Re54 2.74 3.13 12.68; Re55 1.40 5.53 12.71; Re58 5.52 3.12 12.68; Re59 4.13 5.74 12.59; Re62 8.28 3.17 12.60; Re63 6.85 5.53 12.71; Re65 4.13 4.36 14.71; F66 4.14 4.59 16.62; F67 4.13 6.34 14.72; F68 2.91 2.85 14.89; F69 5.37 2.86 14.89; F70 2.15 5.10 14.76; F71 6.11 5.11 14.75"}, "run_times": ["search for an adatom's site with the learned potential PET-MAD and D3(BJ), 2 runs (71 atoms): 555 to 744 s each on 16 vCPUs (AMD EPYC, Intel Xeon).", "r²SCAN+rVV10 relaxation, with the learned potential PET-MAD choosing the steps, 10 runs (64 to 71 atoms): 161 to 2,138 s each on 16 vCPUs (AMD EPYC, AMD EPYC 9755, Intel Xeon).", "r²SCAN+rVV10 single point, with a search for lower electronic states, 14 runs (64 to 71 atoms): 422 to 2,505 s each on 16 vCPUs (AMD EPYC, AMD EPYC 9755, Intel Xeon).", "r²SCAN+rVV10 relaxations of a molecule in the DFT code, from several shapes and spins (7 atoms): 1,036 s on 8 vCPUs (Intel Xeon).", "search for the step's paths with the learned potential PET-MAD and D3(BJ) (71 atoms): 1,538 s on 16 vCPUs (Intel Xeon).", "starts for a second search with the learned potential PET-MAD and D3(BJ) (71 atoms): 477 s on 8 vCPUs (AMD EPYC).", "searches for saddles and their ends with a learned potential, and not DFT, 6 runs (71 atoms): 23 to 239 s each on one shared H100.", "single points on a second search's paths with the learned potential PET-MAD and D3(BJ) (71 atoms): 48 s on 4 vCPUs (AMD EPYC).", "a run of the DFT code that needed more memory, 3 runs (71 atoms): 700 to 837 s each on 16 vCPUs (AMD EPYC 9755, Intel Xeon).", "r²SCAN+rVV10 search for saddles and their ends in the DFT code, with the learned potential PET-MAD choosing the steps (71 atoms): 2,236 s on 32 vCPUs (AMD EPYC 9755).", "r²SCAN+rVV10 relaxation of a molecule in the DFT code, with the learned potential PET-MAD choosing the steps (7 atoms): 558 s on 8 vCPUs (Intel Xeon).", "r²SCAN+rVV10 single point of a molecule in the DFT code, with a search for lower electronic states (7 atoms): 158 s on 8 vCPUs (Intel Xeon).", "r²SCAN+rVV10 relaxation of a molecule in the DFT code, with the learned potential PET-MAD choosing the steps (7 atoms): 138 s on 16 vCPUs (Intel Xeon).", "r²SCAN+rVV10 single point of a molecule in the DFT code, with a search for lower electronic states (7 atoms): 40 s on 16 vCPUs (AMD EPYC).", "rev-vdW-DF2 single point of a molecule in the DFT code, with a search for lower electronic states (7 atoms): 111 s on 8 vCPUs (Intel Xeon).", "RPBE single point of a molecule in the DFT code, with a search for lower electronic states (7 atoms): 59 s on 8 vCPUs (Intel Xeon).", "rev-vdW-DF2 single point, with a search for lower electronic states, 2 runs (71 atoms): 432 to 737 s each on 16 vCPUs (AMD EPYC 9755, Intel Xeon 6975P-C).", "RPBE single point, with a search for lower electronic states, 2 runs (71 atoms): 452 to 797 s each on 16 vCPUs (AMD EPYC 9755, Intel Xeon 6975P-C).", "rev-vdW-DF2 single points on 3 structures in the DFT code, with a search for lower electronic states (71 atoms): 3,144 s on 16 vCPUs (Intel Xeon).", "RPBE single points on 3 structures in the DFT code, with a search for lower electronic states (71 atoms): 1,071 s on 16 vCPUs (AMD EPYC).", "r²SCAN+rVV10 force constants by finite differences in the DFT code, 4 runs (64 to 71 atoms): 272 to 3,436 s each on 16 vCPUs (AMD EPYC).", "r²SCAN+rVV10 force constants by finite differences in the DFT code (7 atoms): 949 s on 8 vCPUs (Intel Xeon).", "search for paths from an adatom's other sides with the learned potential PET-MAD and D3(BJ) (71 atoms): 1,176 s on 16 vCPUs (AMD EPYC).", "r²SCAN+rVV10 relaxation, with the learned potential PET-MAD choosing the steps (71 atoms): 806 s on 32 vCPUs (AMD EPYC 9755).", "relaxations with a learned potential, and not DFT (71 atoms): 1 s on one shared H100.", "r²SCAN+rVV10 rough relaxation of a proposed saddle across its mode in the DFT code, with the learned potential PET-MAD choosing the steps, 3 runs (71 atoms): 666 to 903 s each on 16 vCPUs (AMD EPYC 9755).", "r²SCAN+rVV10 rough relaxation of a proposed minimum in the DFT code, with the learned potential PET-MAD choosing the steps, 2 runs (71 atoms): 675 to 810 s each on 16 vCPUs (Intel Xeon 6975P-C).", "r²SCAN+rVV10 rough relaxation of a proposed saddle across its mode in the DFT code, with the learned potential PET-MAD choosing the steps (71 atoms): 555 s on 32 vCPUs (AMD EPYC 9755)."]}